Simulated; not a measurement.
{"formula": "SnC2O4", "space_group": "C2/c", "property": "point defect", "of": {"defect": "O vacancy", "site_is_one_of": [["O", "8f", 0.066, 0.1904, 0.9596], ["O", "8f", 0.2482, 0.4735, 0.152]]}, "method": {"name": "r²SCAN+rVV10 supercell at one k-point, searched from several starting structures in PBEsol, corrected for its size, and set against HSE06's band edges", "program": "VASP 6.6.1, with our DFT code for the band edges and the permittivity, and pydefect 0.10.1 for the correction", "known_error": "Seven anion vacancies' levels were 0.6 eV from measured ones on average; formation energies were 0.5 eV off for Schottky and Frenkel pairs, nearly all in halides, and a like calculation of neutral oxygen vacancies was 0.8 eV off."}, "notes": ["Charges from +4 to −2 were calculated, in a supercell of 56 atoms whose images lie 9.8 Å apart. There, at one mean-value k-point, away from Γ, VASP relaxed 14 defect structures with PBEsol, and then, with r²SCAN+rVV10, the best at each charge that the defect held. A relaxation stops, often at its first step in the second functional, once it is predicted to gain under 4 meV more in the first or 8 meV in the second, and that gain is counted. One that runs out of steps may have up to 50 meV left. The size correction (after Kumagai and Oba) uses a static permittivity of 5.8 to 14.5 by axis.", "Only the nearest neighbours are listed, so longer bonds may be left out.", "The remaining notes are on the crystal's structure and ground state.", "The gap in r²SCAN+rVV10 is typically 20 to 30% too narrow, by our tests."], "caution": "Some of these results are doubtful; see the notes after them.", "structure": {"cell": {"a": 10.261, "b": 5.421, "c": 8.166, "beta": 124.76}, "sites": [["Sn", "4e", 0, 0.1245, 0.25], ["C", "8f", 0.1975, 0.2979, 0.0327], ["O", "8f", 0.066, 0.1904, 0.9596], ["O", "8f", 0.2482, 0.4735, 0.152]], "relaxed_in": "r²SCAN+rVV10", "starting_structure": "a calculated one from the Materials Project"}, "values": {"stable_charges": null, "transition_levels": null, "formation_energy_with_fermi_level_at_valence_band_top_eV": null, "formation_energy_with_fermi_level_in_mid_gap_eV": null}, "ground_state": {"method": "r²SCAN+rVV10", "program": "our DFT code", "energy_above_hull_meV_per_atom": 170, "magnetic_order": "none"}, "notes_on_the_results": {"notes": ["The band edges are HSE06's, by our DFT code, 3.8 eV apart. Aligned by the mean electrostatic potential, HSE06's valence-band top lies 0.48 eV below r²SCAN+rVV10's, and its conduction-band bottom 0.54 eV above r²SCAN+rVV10's, whose gap is 2.80 eV with the supercell's settings. These values leave out spin–orbit coupling, which hardly changes the ground state's gap. Unless it is said below, a deep level stays put while those edges move, so its depth changes by that edge's shift.", "The defect's levels aren't settled, since at a charge of +4 the whole cell rearranged. Started from the same rearrangement, the perfect supercell gains nothing that matters in PBEsol, so the rearrangement is the defect's own, and reaches too far for this cell.", "The study goes on without counting those runs of the defect, so none of the numbers below is settled. That leaves no calculated state at a charge of +4, though one there may be stable. It may lie far lower, so any formation energy below may be far too high, and any charge beyond those that were calculated is a guess. As the Fermi level rises through the gap, the defect's charge goes from +3 to +2, then 0, then −1, then −2. (+3/+2) lies 0.30 eV above the valence-band top and 3.52 eV below the conduction-band bottom. (+2/0) lies 1.32 eV above the valence-band top and 2.51 eV below the conduction-band bottom. It takes more than one electron at once (negative U), and there the charge +1 lies 0.17 eV higher. (0/−1) lies 2.79 eV above the valence-band top and 1.03 eV below the conduction-band bottom. (−1/−2) lies 3.58 eV above the valence-band top and 0.24 eV below the conduction-band bottom.", "At a charge of +2, its nearest C (at first 1.26 Å away) moves about 0.4 Å inwards, and 4 atoms have between them formed 2 O–Sn bonds of 2.40 to 2.46 Å. At a charge of +3, with one unpaired electron and 46% of the atoms' spin on one Sn, one O atom nearby moves 1.0 Å, and then has 1 C at 1.26 Å, while 4 other O atoms move 0.5 to 0.7 Å, and one O and one Sn have formed a bond of 2.39 Å. At a charge of 0, its nearest C (at first 1.26 Å away) moves about 0.15 Å inwards, and one C and one Sn have formed a bond of 2.41 Å. At a charge of −1, with one unpaired electron and 79% of the atoms' spin on one C and two O, its nearest C (at first 1.26 Å away) moves about 0.05 Å inwards, and one C and one Sn have formed a bond of 2.32 Å. At a charge of −2, one O atom nearby moves 1.0 Å away from the site, and then has 1 C at 1.35 Å, while 2 other O atoms move 0.5 to 0.8 Å, and 4 atoms have between them formed 1 C–Sn bond of 2.23 Å and 1 O–Sn bond of 2.27 Å.", "Formation energy, not settled: 2.57 eV with the Fermi level in mid-gap (−0.36 eV at the valence-band top and 1.30 eV at the conduction-band bottom), under the conditions of growth that favour the defect most, with a chemical potential, counted from the element at 0 K, of −2.08 eV for O, in equilibrium with elemental C and solid CO₂ from the Materials Project. Where the energy is below zero, the defect would form until it had moved the Fermi level. These energies put the crystal 170 meV per atom above its competing phases of other formulas, so it is taken as level with them, which narrows the chemical potentials' range or fixes them.", "At a charge of +2 the defect can capture an electron from the conduction-band bottom, which frees 2.33 eV. Its luminescence isn't settled, since its levels aren't, so these numbers are only for information. The atoms then move, by 15.0 amu^½ Å in mass-weighted distance, and give 1.22 eV to phonons, so the emission peaks at 1.11 eV. Of that relaxation, 0.31 eV is the correction for the cell's size, mostly for the ions' polarisation beyond it. The motion and its forces are only those within the cell. By the forces that set off that motion, the phonons' mean energy is 68 meV, and so the Huang–Rhys factor is 18. That makes the band 0.68 eV wide at half its height in the cold, and 0.73 eV at 300 K. The two states' parabolas cross 0.25 eV up, which is the classical barrier to capture without light. Any error in HSE06's gap passes into these energies. This capture is at the level (+2/+1), 1.49 eV above the valence-band top and 2.33 eV below the conduction-band bottom. That isn't among the levels above, since the state at a charge of +1 misses being stable by 0.17 eV where it comes nearest. In that state, with one unpaired electron and 67% of the atoms' spin on one Sn, one O and one C, its nearest C (at first 1.26 Å away) moves about 0.2 Å inwards, and one C and one Sn have formed a bond of 2.42 Å.", "At a charge of +4 at least one starting structure didn't settle, or rearranged the whole cell, and is left out. It didn't settle on every site, so a lower one may have been missed. That near the valence-band top, and at so high a charge, (+3/+2) may not lie in the gap at all, given the error of the correction for the cell's size. That near the conduction-band bottom, and at so high a charge, (−1/−2) may not lie in the gap at all, given the error of the correction for the cell's size.", "These further numbers aren't settled. A state at a charge of +4 isn't counted, since the whole cell rearranged. If it is counted, then by r²SCAN+rVV10's own states, at +4, +3, +2, +1, 0, −1 and −2, (+4/+2) lies 0.39 eV above the valence-band top."]}, "run_times": {"this_property": ["Our DFT code, r²SCAN single point (14 atoms, 60 k-points): 7 s on 4 vCPUs (AMD EPYC).", "Our DFT code, r²SCAN single point (14 atoms, 240 k-points): 8 s on 16 vCPUs (AMD EPYC).", "Our DFT code, r²SCAN single point with band energies (14 atoms, 60 k-points, bands at 107 k-points): 8 s on 16 vCPUs (AMD EPYC).", "Our DFT code, r²SCAN single point with band energies, 3 runs (14 atoms): from 9 s (60 k-points, bands at 15 k-points) to 13 s (108 k-points, bands at 4 k-points) on 4 vCPUs (AMD EPYC), summing to 35 s.", "Our DFT code, HSE06 single point with band energies (14 atoms, 60 k-points, bands at 3 k-points): 73 s on 16 vCPUs (AMD EPYC).", "Our DFT code, r²SCAN DFPT Γ-point phonons, permittivity and Born charges with their ground state (14 atoms, 72 k-points, further k-points of its own for the field's response): 27 s on 16 vCPUs (AMD EPYC).", "pydefect, finite-size charge corrections, 23 runs: 2 to 4 s each on 4 vCPUs (AMD EPYC), summing to 57 s.", "Its runs, timed or not, include those on the perfect crystal, and any on an element, but not those behind its hull of competing phases."]}}